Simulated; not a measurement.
{"formula": "Tl2U2ZrSe6", "space_group": "C2/m", "property": "electric field gradients and quadrupole couplings", "method": {"name": "r²SCAN+rVV10", "program": "dft", "known_error": "In our tests on 74 crystals, none a known magnet or with a U, 83 quadrupole couplings lay typically 10% from the measured ones, but small ones can be far off, and in four salts with nearly degenerate d orbitals Fe's Mössbauer splittings were mostly 1.6 to 3 times too large."}, "notes": ["The gradients are for atoms at rest. Vzz is the tensor's principal value of largest size. A coupling is the size of eQVzz/h, for the isotope's tabulated quadrupole moment Q (Stone, IAEA, INDC(NDS)-0833, 2021). A site's number counts its element's sites in the structure's order.", "Spin–orbit coupling is left out, which can move the gradients at and beside Tl and U. In our tests it moved some heavy elements' by next to nothing, and Bi's in Bi₂Se₃ by over half.", "We haven't compared a gradient at Tl with measurement, so the known error doesn't cover it.", "The remaining notes are on the crystal's structure and ground state.", "A partly filled 5f shell has several states in r²SCAN, and a calculation can end in one that is up to 0.1 eV per atom above the lowest, with another gap and another ranking of the magnetic orders.", "The ground state's moments on uranium are the spins alone, without the orbital moments that spin–orbit coupling brings. The real moments on uranium, and their order, may be quite different, or they may vanish.", "r²SCAN puts the filled 5f levels of uranium too high and the empty ones too low, which can close a gap, and then makes its magnetic order unreliable.", "r²SCAN+rVV10 can give a metal moments that are too large, or that the real one lacks, and can choose the wrong order."], "caution": "Some of these results are doubtful; see the notes after them.", "structure": {"cell": {"a": 7.094, "b": 12.202, "c": 8.093, "beta": 107.43}, "sites": [["Tl", "4g", 0, 0.1712, 0], ["U", "4h", 0, 0.3331, 0.5], ["Zr", "2c", 0, 0, 0.5], ["Se", "4i", 0.242, 0, 0.2921], ["Se", "8j", 0.2293, 0.1565, 0.7068]], "relaxed_in": "r²SCAN+rVV10", "starting_structure": "a calculated one from the Alexandria database"}, "values": {"sites": {"Tl": {"Vzz_1e21_V_per_m2": -5.5, "asymmetry": 0.08}, "U": {"Vzz_1e21_V_per_m2": null}, "Zr": {"Vzz_1e21_V_per_m2": -1.3, "asymmetry": 0.37, "Vzz_axis": "at 59° to its shortest bond (to Se)", "isotope": "91Zr", "quadrupole_coupling_size_MHz": 5.52, "highest_NQR_line_MHz": 1.61}, "Se1": {"Vzz_1e21_V_per_m2": 2.5, "asymmetry": 0.24}, "Se2": {"Vzz_1e21_V_per_m2": -5.15, "asymmetry": 1.0}}}, "ground_state": {"method": "r²SCAN+rVV10", "program": "dft", "energy_above_hull_meV_per_atom": 36, "magnetic_order": "ferromagnetic", "kind_of_order_is_decided_in_this_method": false}, "notes_on_the_results": {"notes": ["In 10²¹ V/m², Vzz comes out as +7.29 (asymmetry 0.10) at U. That isn't given as a value, since the f shell may be partly filled, and this calculation can't be relied on for which of its orbitals are filled.", "At Tl, Se1 and Se2, a coarser mesh of k-points may change the gradient by up to a quarter, or by 0.04 × 10²¹ V/m² where it is small.", "The gradients are those of the magnetic state, whose order, uneven filling of the orbitals or slight distortion can give a site a gradient or an asymmetry that the structure's symmetry forbids. Where it makes a site's atoms differ, the largest is given. Vzz runs from −5.15 to +5.14 at Se2. An NQR line leaves out the hyperfine field of that order, which would split it.", "Where the asymmetry is near 1, Vzz's sign and axis say little.", "The remaining notes are on the crystal's structure and ground state.", "The magnetic order is undecided, since an order that lay near or below parallel spins in rougher runs has no final run on this structure.", "The gap depends on the magnetic order: on the k-points of the final runs in r²SCAN+rVV10, an order with opposed spins at +17.0 meV per U has a gap of about 0.3 eV, where the given order has none.", "The ground state's bands, in r²SCAN+rVV10, touch or overlap only slightly, and that functional can close a real gap.", "Spin–orbit coupling takes the ground state's density of states at the Fermi level from 0.07 to 0.09 per eV per atom."]}, "run_times": {"this_property": ["r²SCAN+rVV10 single point with electric field gradients, 2 runs (22 atoms, spin-polarised): 40 min (336 k-points) and 44 min (144 k-points) on 32 vCPUs (Intel Xeon).", "r²SCAN+rVV10 single point with electric field gradients, with its SCF unconverged (22 atoms, 144 k-points, spin-polarised): 26 min on 16 vCPUs (Intel Xeon).", "Together these used 51 vCPU-hours."]}}